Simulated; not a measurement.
{"formula": "TiAsS4", "space_group": "P2/m", "property": "one free layer's structure and bands, and the energy to peel it off the crystal", "method": {"name": "r²SCAN+rVV10", "program": "dft", "known_error": "In our tests its exfoliation energies lay within the wide scatter of measurements for three crystals and 35% under the one measurement for a fourth, and of gapless layers only graphene has been compared, whose work function it put 0.3 eV too low."}, "notes": ["The layer's values leave out spin–orbit coupling.", "The shortest contact between the crystal's layers is S–S.", "The layer was relaxed with about 14 Å of vacuum between its images, keeping its symmetry, and wasn't tested for distortions or unstable vibrations. Its cell is converged to about 0.3% by its stress, with any steps made between relaxations in fixed cells.", "The space group and the ground state are the bulk crystal's, as are the sizes of the errors in the later notes, though their warnings about the method hold for the layer too."], "values": {"exfoliation_energy_meV_per_Å2": 18.5, "exfoliation_energy_meV_per_atom": 64, "layer_band_gap_eV": 0.0, "layer_states_at_fermi_level_per_eV_per_atom": 0.33, "layer_work_function_eV": 6.2, "layer_magnetic_order": "none", "layer_thickness_between_outermost_nuclei_Å": 2.78, "layer_strain_when_freed_percent": {"least": -0.3, "greatest": 0.3}, "layer_spacing_in_the_crystal_Å": 5.79, "shortest_contact_between_layers_Å": 3.61}, "structure": {"free_layer": {"layer_group_in_its_standard_setting": "p2/m11", "cell": {"a": 3.42, "b": 6.089, "gamma": 90.0}, "columns": ["element", "x", "y", "height_Å"], "atoms": [["Ti", 0.0, 0.0, 0.0], ["As", 0.5, 0.5, 0.0], ["S", 0.0, 0.6729, -1.392], ["S", 0.5, 0.1707, -1.374], ["S", 0.5, 0.8293, 1.374], ["S", 0.0, 0.3271, 1.392]], "relaxed_in": "r²SCAN+rVV10"}, "bulk_crystal": {"cell": {"a": 6.107, "b": 3.408, "c": 5.795, "beta": 90.48}, "sites": [["Ti", "1a", 0, 0, 0], ["As", "1e", 0.5, 0.5, 0], ["S", "2m", 0.3285, 0, 0.2403], ["S", "2n", 0.1679, 0.5, 0.7621]], "relaxed_in": "r²SCAN+rVV10", "starting_structure": "a calculated one from the Alexandria database"}}, "ground_state": {"method": "r²SCAN+rVV10", "program": "dft", "energy_above_hull_meV_per_atom": 99, "magnetic_order": "none"}, "run_times": {"this_property": ["r²SCAN+rVV10 single point, 9 runs (6 atoms): from 12 s (144 k-points, spin-polarised, cell with vacuum) to 22 s (1,728 k-points) on 16 vCPUs (AMD EPYC), summing to 2.3 min.", "r²SCAN+rVV10 single point, 2 runs (6 atoms, 144 k-points, cell with vacuum): 17 s each on 4 vCPUs (AMD EPYC).", "r²SCAN+rVV10 relaxation in a fixed cell, 4 runs (6 atoms, 144 k-points, cell with vacuum): from 10 s (3 steps) to 13 s (4 steps) on 16 vCPUs (AMD EPYC), summing to 46 s.", "r²SCAN+rVV10 single point with band energies (6 atoms, 144 k-points, bands at 182 k-points, cell with vacuum): 12 s on 16 vCPUs (AMD EPYC).", "Together these used 54 vCPU-minutes."]}}